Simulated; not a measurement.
{"formula": "Nb2VSi2", "space_group": "P4/mbm", "property": "plasma frequency and Fermi velocity", "method": {"name": "r²SCAN", "program": "The DFT code and BoltzTraP2 26.3.1", "known_error": "In our tests on 28 metals, its plasma frequencies missed the measured ones by 13% in the median and were mostly too high, most of all in the magnets Fe and FeSn, at 1.7 and 2.6 times the measured."}, "notes": ["BoltzTraP2 interpolated the bands from 343 irreducible k-points. The sums over the Fermi surface are at 300 K, without spin–orbit coupling. The plasma frequency is Drude's, unscreened. All electrons are taken to have one mean free path λ, which isn't calculated. Correlations that make electrons heavier are left out.", "These are the figures of the magnetic order that is given, and can change much with that order.", "The remaining notes are on the crystal's structure and ground state.", "A non-collinear magnetic order, of which none was calculated, may be lower.", "r²SCAN can give a metal moments that are too large, or that the real one lacks, and can choose the wrong order."], "structure": {"cell": {"a": 6.536, "c": 3.522}, "sites": [["Nb", "4g", 0.1719, 0.6719, 0], ["V", "2b", 0, 0, 0.5], ["Si", "4h", 0.3706, 0.8706, 0.5]], "relaxed_in": "r²SCAN", "starting_structure": "a calculated one from the Alexandria database"}, "values": {"plasma_frequency_eV": 2.83, "rms_fermi_velocity_1e5_m_per_s": 3.42, "resistivity_times_mean_free_path_1e-16_ohm_m2": 22.4, "lowest_plasma_frequency_eV": 2.76, "highest_plasma_frequency_eV": 2.96, "resistivity_times_mean_free_path_along_best_axis_1e-16_ohm_m2": 21.1, "resistivity_times_mean_free_path_along_worst_axis_1e-16_ohm_m2": 23.1, "spin_polarisation_of_current_percent": 30}, "ground_state": {"method": "r²SCAN", "program": "dft", "energy_above_hull_meV_per_atom": 27, "magnetic_order": "ferromagnetic"}, "notes_on_the_results": {"notes": ["The plasma frequency is 2.76 eV in the ab plane and 2.96 along c, with a root mean square of 2.83.", "The resistivity times λ is 23.1 × 10⁻¹⁶ Ω m² in the ab plane and 21.1 along c, with a harmonic mean of 22.4.", "The mean plasma frequency is 2.28 eV for the majority spin and 1.67 eV for the minority spin, which add in squares. In these sums the two spins have 0.29 and 0.11 states per eV and atom, with root-mean-square velocities of 3.24 and 3.86 × 10⁵ m/s. With one relaxation time, the current's spin polarisation is 30%, in favour of the majority spin."]}, "run_times": {"this_property": ["r²SCAN single point with band energies, 5 runs (10 atoms, 576 k-points, spin-polarised): from 13 s (bands at 140 k-points) to 21 s (bands at 320 k-points) on 16 vCPUs (AMD EPYC), summing to 83 s.", "BoltzTraP2, band interpolation and Boltzmann transport, 3 runs (10 atoms, 13 bands): from 6 s (60 irreducible k-points) to 8 s (343 irreducible k-points) on 4 vCPUs (AMD EPYC), summing to 20 s.", "Together these used 23 vCPU-minutes."]}}